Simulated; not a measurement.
{"formula": "CsAg5Te3", "space_group": "P4_2/mnm", "property": "point defect", "of": {"defect": "interstitial H"}, "method": {"name": "HSE06 supercell at one k-point, with the atoms held where r²SCAN+rVV10 left them after a search in PBEsol, and corrected for its size", "program": "VASP 6.6.1, with our DFT code for the band gap and the permittivities, and pydefect 0.10.1 for the correction", "known_error": "Hydrogen's levels were 0.09 eV from measured ones on average in eight semiconductors."}, "notes": ["Charges from +1 to −1 were calculated, in a supercell of 108 atoms whose images lie 13.6 Å apart. There, at one mean-value k-point, away from Γ, VASP relaxed 13 defect structures with PBEsol, and then, with r²SCAN+rVV10, the best at each charge that the defect held. A relaxation stops, often at its first step in the second functional, once it is predicted to gain under 4 meV more in the first or 8 meV in the second, and that gain is counted. One that runs out of steps may have up to 50 meV left. The size correction (after Kumagai and Oba) uses a static permittivity taken as 15.7 to 19.2 by axis. In our DFT code's perturbation theory with r²SCAN a polar vibration is too near zero in frequency to fix the permittivity, and that vibration is taken as real and very soft. That functional gives this crystal a direct gap of only 0.20 eV, so the permittivity is a rough one, from a coarse k-mesh that avoids the points of high symmetry.", "Only its likeliest places were calculated, so a lower one may have been missed. Only the nearest neighbours are listed, so longer bonds may be left out.", "A shallow level's depth isn't the hybrid's own, since the model takes its mass and permittivity from the study in r²SCAN.", "The remaining notes are on the crystal's structure and ground state.", "The ground state's band edges weren't searched for again with spin–orbit coupling, so its gap with that may be too wide. The ground state's two gaps alone don't show whether spin–orbit coupling has inverted the bands.", "r²SCAN+rVV10 puts Cu's and Ag's filled d levels too high, so such a compound's gap is typically 0.6 to 1.1 eV too narrow, and can close."], "caution": "Some of these results are doubtful; see the notes after them.", "values": {"host_band_gap_eV": 0.52, "stable_charges": [1, 0], "transition_levels": [{"charges": "+1/0", "above_valence_band_eV": 0.51, "below_conduction_band_eV": 0.01, "kind": "shallow donor"}]}, "structure": {"cell": {"a": 14.619, "c": 4.547}, "sites": [["Cs", "4f", 0.1114, 0.1114, 0], ["Ag", "4g", 0.1802, 0.8198, 0], ["Ag", "8i", 0.0143, 0.3977, 0], ["Ag", "8i", 0.211, 0.415, 0], ["Te", "4f", 0.3998, 0.3998, 0], ["Te", "8i", 0.1765, 0.6146, 0]], "relaxed_in": "r²SCAN+rVV10", "starting_structure": "a measured one from the Crystallography Open Database"}, "ground_state": {"method": "r²SCAN+rVV10", "program": "our DFT code", "energy_above_hull_meV_per_atom": 0, "magnetic_order": "none"}, "notes_on_the_results": {"notes": ["VASP then ran HSE06 on four of the defect's structures and on the perfect cell, with the atoms held. Those are the states that were stable in r²SCAN or might become so, and the hybrid hasn't tested any other charge. The valence-band top is the perfect cell's highest level, moved by r²SCAN's step from its k-point to the true top, and the gap of 0.5 eV is HSE06's by our DFT code. These values leave out spin–orbit coupling, which narrows the ground state's gap by 0.09 eV.", "As the Fermi level rises through the gap, the defect's charge goes from +1 to 0. (+1/0) is shallow: no deeper state of its electron was found, and a hydrogen-like model with a calculated band mass of 0.24 free-electron masses binds it by roughly 0.011 eV. No negative state was found to be stable in the gap (though the crossing (+1/−1) lies only 0.36 eV inside the conduction band).", "Counting from the valence-band top, the study from r²SCAN+rVV10's energies, in the same gap, has (+1/0) shallow, about 0.011 eV from the conduction-band bottom by a hydrogen-like model.", "At a charge of +1, it has 1 Te at 1.74 Å.", "These further numbers aren't settled. Another state at a charge of 0 isn't counted, since some of the charge is in a band. If it is counted, then by HSE06's own states, at +1, 0 and −1, (+1/0) lies 0.28 eV inside the conduction band. The energy of so spread an electron depends on the cell. At its one k-point, the perfect crystal's lowest empty level lies 0.30 eV above the conduction-band bottom, and the electron gains up to 0.04 eV by exchange with itself."]}, "run_times": {"this_property": ["Our DFT code, r²SCAN single point (36 atoms, 12 k-points): 41 s on 4 vCPUs (AMD EPYC).", "Our DFT code, r²SCAN single point (36 atoms, 40 k-points): 25 s on 16 vCPUs (AMD EPYC).", "Our DFT code, r²SCAN single point with band energies, 2 runs (36 atoms, 32 k-points): 27 s (bands at 3 k-points) and 40 s (bands at 33 k-points) on 16 vCPUs.", "Our DFT code, HSE06 single point, 2 runs (36 atoms, 6 k-points): 3.0 to 3.5 min each on 32 vCPUs (Intel Xeon).", "Our DFT code, HSE06 single point with band energies (36 atoms, 6 k-points, bands at 3 k-points): 6.0 min on 32 vCPUs (Intel Xeon).", "Our DFT code, r²SCAN single point with band energies (36 atoms, 20 k-points, bands at 4 k-points): 49 s on 16 vCPUs (Intel Xeon).", "Our DFT code, r²SCAN DFPT permittivity and Born charges with their ground state (36 atoms, 12 k-points): 21 min on 16 vCPUs (AMD EPYC).", "Our DFT code, r²SCAN DFPT Γ-point phonons with their ground state (36 atoms, 12 k-points): 8.6 h on 16 vCPUs (Intel Xeon).", "pydefect, finite-size charge corrections, 15 runs: 2 to 4 s each on 4 vCPUs, summing to 41 s.", "Its runs, timed or not, include those on the perfect crystal, and the semilocal search for the defect's structures."]}}